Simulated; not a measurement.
{"formula": "Bi6MoO12", "space_group": "R-3", "property": "Bader charges", "method": {"name": "r²SCAN, with Bader's analysis of the density", "program": "our DFT code", "known_error": "In our tests on over 100 crystals, our DFT code's and VASP's mean charges of an element differed by 0.01 e in the median, and by about 0.3 e at most, in perchlorates, where our DFT code's match a calculation with all the electrons."}, "notes": ["Sites are numbered by element in the order of the structure's list, and are given only where an element's atoms differ by 0.05 e or more.", "A Bader charge is not an oxidation state: in a salt it's usually smaller, and in an alloy it also counts how the atoms share the space.", "Our own script averages the atoms' charges, and gives any maximum of the density on a bond between two like atoms of a non-metal or metalloid to those atoms.", "The values leave out spin–orbit coupling.", "The remaining notes are on the crystal's structure and ground state.", "With spin–orbit coupling a gap in r²SCAN is usually too narrow, so it needn't be nearer the real one than the gap without."], "structure": {"cell": {"a": 10.407, "c": 9.354}, "sites": [["Bi", "18f", 0.0472, 0.2387, 0.6599], ["Mo", "3a", 0, 0, 0], ["O", "18f", 0.0412, 0.1694, 0.8837], ["O", "18f", 0.0397, 0.2001, 0.3861]], "relaxed_in": "r²SCAN", "starting_structure": "a calculated one from the Alexandria database"}, "values": {"mean_charges_e": {"Bi": 1.96, "Mo": 2.86, "O": -1.22}, "charges_of_unlike_sites_e": {"O1": -1.18, "O2": -1.26}, "mean_basin_volumes_Å3": {"Bi": 19.0, "Mo": 8.7, "O": 14.2}}, "ground_state": {"method": "r²SCAN", "program": "our DFT code", "energy_above_hull_meV_per_atom": 31, "magnetic_order": "none"}, "notes_on_the_results": {"notes": ["The remaining notes are on the crystal's structure and ground state.", "Without spin–orbit coupling, a wide gap in r²SCAN of an oxide of Bi is typically within about 10% of the measured edge of absorption."]}, "run_times": {"this_property": ["Our DFT code, r²SCAN single point with Bader charges (19 atoms, 144 k-points): 7 s on 16 vCPUs (AMD EPYC)."]}}